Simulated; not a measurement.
{"formula": "ThTl4Po4", "space_group": "C2/m", "property": "Bader charges", "method": {"name": "r²SCAN+rVV10, with Bader's analysis of the density", "program": "our DFT code", "known_error": "In our tests on over 100 crystals, our DFT code's and VASP's mean charges of an element differed by 0.01 e in the median, and by about 0.3 e at most, in perchlorates, where our DFT code's match a calculation with all the electrons."}, "notes": ["Sites are numbered by element in the order of the structure's list, and are given only where an element's atoms differ by 0.05 e or more.", "A Bader charge is not an oxidation state: in a salt it's usually smaller, and in an alloy it also counts how the atoms share the space.", "Our own script averages the atoms' charges, and gives any maximum of the density on a bond between two like atoms of a non-metal or metalloid to those atoms.", "The values leave out spin–orbit coupling.", "The remaining notes are on the crystal's structure and ground state.", "Nearly all the compounds of Po from which the hull is built are copies of like elements' compounds, so a missing competing phase is likelier than usual.", "The ground state's two gaps alone don't show whether spin–orbit coupling has inverted the bands.", "Without spin–orbit coupling, the gap in r²SCAN+rVV10 of a compound of Pb, Bi or Po can be far wider than the real one, as it is in PbTe and Bi₂Te₃.", "With spin–orbit coupling a gap in r²SCAN+rVV10 is usually too narrow, unless the bands are inverted, so it needn't be nearer the real one than the gap without."], "caution": "The crystal's structure or ground state is in some doubt; see the notes after the results.", "values": {"mean_charges_e": {"Th": 1.91, "Tl": 0.35, "Po": -0.83}, "charges_of_unlike_sites_e": {"Tl1": 0.38, "Tl2": 0.32, "Po1": -0.77, "Po2": -0.89}, "mean_basin_volumes_Å3": {"Th": 25.7, "Tl": 34.7, "Po": 44.3}}, "structure": {"cell": {"a": 14.996, "b": 4.718, "c": 11.019, "beta": 118.77}, "sites": [["Th", "2a", 0, 0, 0], ["Tl", "4i", 0.1885, 0, 0.745], ["Tl", "4i", 0.429, 0, 0.5959], ["Po", "4i", 0.1759, 0, 0.3138], ["Po", "4i", 0.3824, 0, 0.0678]], "relaxed_in": "r²SCAN+rVV10", "starting_structure": "a guess, made by putting other elements into another crystal's structure, with its cell estimated from like compounds, by learned potentials and a fit to DFT's volumes"}, "ground_state": {"method": "r²SCAN+rVV10", "program": "our DFT code", "energy_above_hull_meV_per_atom": 16, "magnetic_order": "none"}, "notes_on_the_results": {"notes": ["The remaining notes are on the crystal's structure and ground state.", "The crystal's strongest bonds, judged by their lengths, formed layers before its relaxation, and now form a three-dimensional network."]}, "run_times": {"this_property": ["Our DFT code, r²SCAN+rVV10 single point with Bader charges (9 atoms, 108 k-points): 67 s on 4 vCPUs (Intel Xeon)."]}}